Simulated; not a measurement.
{"formula": "K2PaF6", "space_group": "P-62m", "property": "electric field gradients and quadrupole couplings", "method": {"name": "r²SCAN", "program": "dft", "known_error": "In our tests on 74 crystals, none a known magnet or with a U, 83 quadrupole couplings lay typically 10% from the measured ones, but small ones can be far off, and in four salts with nearly degenerate d orbitals Fe's Mössbauer splittings were mostly 1.6 to 3 times too large."}, "notes": ["The gradients are for atoms at rest. Vzz is the tensor's principal value of largest size. A coupling is the size of eQVzz/h, for the isotope's tabulated quadrupole moment Q (Stone, IAEA, INDC(NDS)-0833, 2021). A site's number counts its element's sites in the structure's order.", "Spin–orbit coupling is left out, which can move the gradients at and beside Pa. In our tests it moved some heavy elements' by next to nothing, and Bi's in Bi₂Se₃ by over half.", "The gradients are those of the magnetic state, whose order, uneven filling of the orbitals or slight distortion can give a site a gradient or an asymmetry that the structure's symmetry forbids. Where it makes a site's atoms differ, the largest is given. An NQR line leaves out the hyperfine field of that order, which would split it.", "The remaining notes are on the crystal's structure and ground state.", "Few compounds of Pa have been made, so a missing competing phase is likelier than usual.", "A partly filled 5f shell has several states in r²SCAN, and a calculation can end in one that is up to 0.1 eV per atom above the lowest, with another gap and another ranking of the magnetic orders.", "r²SCAN puts the filled 5f levels of protactinium too high and the empty ones too low, so the real gap may be much wider than r²SCAN's, as it was by 1.5 to 2 eV in our tests of three dioxides.", "With spin–orbit coupling a gap in r²SCAN is usually too narrow, so it needn't be nearer the real one than the gap without.", "r²SCAN can choose the wrong magnetic order, or give one to a crystal that really has none."], "caution": "The crystal's structure or ground state is in some doubt; see the notes after the results.", "structure": {"cell": {"a": 6.565, "c": 3.741}, "sites": [["K", "2c", "1/3", "2/3", 0], ["Pa", "1b", 0, 0, 0.5], ["F", "3f", 0.23, 0, 0], ["F", "3g", 0.6537, 0, 0.5]], "relaxed_in": "r²SCAN", "starting_structure": "a calculated one from the Open Quantum Materials Database"}, "values": {"sites": {"K": {"Vzz_1e21_V_per_m2": 2.19, "asymmetry": 0.01, "Vzz_axis": "along c", "isotope": "39K", "quadrupole_coupling_size_MHz": 3.2, "highest_NQR_line_MHz": 1.6}, "Pa": {"Vzz_1e21_V_per_m2": null}, "F1": {"Vzz_1e21_V_per_m2": -4.63, "asymmetry": 0.47}, "F2": {"Vzz_1e21_V_per_m2": 3.25, "asymmetry": 0.75}}}, "ground_state": {"method": "r²SCAN", "program": "dft", "energy_above_hull_meV_per_atom": 0, "magnetic_order": "antiferromagnetic"}, "notes_on_the_results": {"notes": ["In 10²¹ V/m², Vzz comes out as −13.0 (asymmetry 0.00) at Pa. That isn't given as a value, since the f shell may be partly filled, and this calculation can't be relied on for which of its orbitals are filled.", "The remaining notes are on the crystal's structure and ground state.", "The ground state's moments on protactinium are the spins alone, without the orbital moments that spin–orbit coupling brings. The real moments on protactinium, and their order, may be quite different, or they may vanish.", "The ground state's band edges weren't searched for again with spin–orbit coupling, so its gap with that may be too wide."]}, "run_times": {"this_property": ["r²SCAN single point with electric field gradients (36 atoms, 144 k-points, spin-polarised): 18 min on 16 vCPUs (Intel Xeon)."]}}